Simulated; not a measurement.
{"film": "amorphous In–Ga–Zn oxide (In:Ga:Zn = 3:2:1)", "defect": "one added H", "method": "Plane-wave PAW DFT in VASP 6.6.1, with the potentials In_d, Ga_d_GW, Zn, O and H, at 450 eV, in a periodic amorphous cell of about 72 metal atoms, made self-consistent at the one k-point (¼, ¼, ¼). Each run begins with a rough one in PBEsol, which in a charged cell gives a BRMIX warning, as it starts from neutral atoms. Every run is a single point at a structure that r²SCAN relaxed in our DFT code, in a cell that a learned potential had quenched. A defect's structure is a minimum from a search about one site. It needn't be the lowest there, nor its charge the stable one. The cell has one defect for about 100 O, and a uniform background cancels any charge. Its O are matched to the perfect film's by the least movement, which also names any vacant site, and a distance from the defect is from the nearest of that site and its H. r²SCAN and LAK are meta-GGAs, and HSE06 is a screened hybrid. A quadrupole coupling, as NMR sees it, is C_Q = eQV_zz/h, where V_zz is the largest principal value in size of the electric field gradient at the nucleus, with the atoms at rest and no spin. η is that tensor's asymmetry, from 0 to 1, and near 1 the sign of C_Q means little. Q is 2.85783 for ²H, −25.58 for ¹⁷O, 772 for ¹¹⁵In, 107 for ⁷¹Ga and 122 for ⁶⁷Zn, in mb (Pyykkö, Mol. Phys. 116, 1328, 2018), the last good to 8%. The cores are frozen, so their polarisation is left out. The atoms described are any H, any hydroxyl's O, the nearest metal to any H on metal and, where electrons are trapped, the nearby metal or pair of metals whose spheres gain most s electrons in r²SCAN. Beside an H, those must also match the metals that hold the electrons in our DFT code. If that leaves no O or no metal, the most changed one is added, which is that within 4 Å whose 1s level the defect moves most, up or down. In, Ga and Zn count as bonded to O within 2.65, 2.35 and 2.5 Å, and to H within 2.45, 2.2 and 2.25, and H to O within 1.3.", "film's_making": "The film is modelled by 8 cubic, periodic and stoichiometric cells of 174 atoms, with no surface and no hydrogen of their own. A learned potential cooled each from a melt, at 10 K/ps from 1,900 to 700 K, at no pressure. r²SCAN relaxed the cells to zero pressure, though a cube keeps a shear stress of about 1 GPa, and aged them: it put a vacancy (neutral, and +2) or a proton at each O, or a hydride beside each metal atom, relaxed, undid that and relaxed again, and kept any form that was over 0.04 eV lower with no O–O or metal–metal bond. A wider search can still find lower ones. A sputtered or ALD film isn't made so, and its structure may differ.", "known_errors": "Against PySCF's r²SCAN with all electrons in 11 small molecules, the gradients at In, Ga and Zn were on average 10 to 12% too small with the usual potentials, and 2 to 4% with semicore ones, which free the next s and p shells. With either they were about 4% too small at O, and 3% too large at H. In four cells of amorphous InGaZnO₄, semicore potentials raised In's by 10%, Ga's by 9% and Zn's by 4%. No value here is corrected for that. In five defects' cells with the usual potentials, a cutoff of 600 eV or four k-points moved an element's in r²SCAN by under 1% on average. No larger cell was tried, and no second code has repeated a film.", "lab_check": "Against seven measured couplings of Zn, Ga and O in crystalline oxides and hydroxides, r²SCAN's median miss was 20%, which misses our bar of 15%, LAK's 20% and HSE06's 18%. r²SCAN's were 20 to 26% too small at three Ga, 43% at the one Zn, and up to 17% too large at three O. With semicore potentials, which we tried afterwards, its median miss was 18%. We found none at In or H, or in a film.", "series": "Quadrupole couplings: added H atoms in amorphous In–Ga–Zn oxide (In:Ga:Zn = 3:2:1)", "cell": {"name": "cell 2, site 113", "atoms_with_no_defect": "In36 Ga24 Zn12 O102", "side_Å": 13.08, "film's_density_g/cm³": 6.15}, "charge": "−1", "hydrogen_is": "a hydroxyl", "atoms_within_4_Å_of_the_defect_or_described_below,_by_their_numbers_in_this_cell,_xyz_in_Å": "H 174: 0.00 0.00 0.00; O 135: 0.73 -0.31 -0.65; O 129: -0.79 0.27 1.21; Ga 48: 1.94 -1.20 0.54; Zn 70: -1.33 2.06 0.60; Ga 36: 0.47 0.93 2.39; In 24: -2.61 -0.91 0.55; In 19: -0.32 -2.55 -1.22; O 106: -2.08 -1.47 -1.40; O 96: 2.12 0.06 2.03; O 163: -1.14 -2.66 0.74; O 139: 1.00 2.47 1.39; In 27: 0.87 0.02 -2.89; O 133: -0.39 2.85 -1.11; O 172: -2.79 1.26 -0.63; In 29: 1.75 2.52 -0.77; O 113: 1.66 -2.83 -0.55; O 115: 1.64 -2.41 2.05; O 134: 2.21 1.51 -2.48; O 157: -1.37 0.51 -3.47; O 137: 0.42 -1.96 -3.23; O 90: 3.68 -1.18 -0.11; In 35: -2.01 2.24 -2.45; In 3: -5.26 -0.43 1.64", "about_this_form": ["A wider search in r²SCAN has since found a lower form at this site and charge.", "Its H is bonded as at charge +1, and metals nearby trap the two further electrons. Except in Ga-rich films with no In, such forms nearly always lie over their site's form at +1 in HSE06, even with the Fermi level at the conduction edge.", "The film doesn't go back once this defect is undone, so its changes include a lasting rearrangement."], "nuclei": [{"nucleus": "²H of atom 174", "is": "a hydroxyl's H", "neighbours_(and_how_many_O_each_metal_has)": "nearest O at 1.028 and 1.47 Å; its O has Ga at 1.92 Å (5 O), In at 2.26 Å (6 O), In at 2.54 Å (6 O)", "C_Q_MHz": {"r²SCAN": 0.139, "LAK": 0.133, "HSE06": 0.138}, "η": {"r²SCAN": 0.06, "LAK": 0.07, "HSE06": 0.06}}, {"nucleus": "¹⁷O of atom 135", "is": "a hydroxyl's O", "neighbours_(and_how_many_O_each_metal_has)": "Ga at 1.92 Å (5 O), In at 2.26 Å (6 O), In at 2.54 Å (6 O); H at 1.028 Å", "from_the_defect_Å": 1.03, "in_the_perfect_film": "Ga at 1.89 Å (5 O), Zn at 2.01 Å (4 O), In at 2.27 Å (6 O), In at 2.41 Å (6 O)", "moved_from_there_Å": 0.25, "in_the_perfect_film_in_r²SCAN": {"C_Q_MHz": -3.7, "η": 0.48}, "C_Q_MHz": {"r²SCAN": 4.27, "LAK": 4.28, "HSE06": 4.36}, "η": {"r²SCAN": 0.2, "LAK": 0.33, "HSE06": 0.17}}, {"nucleus": "¹¹⁵In of atom 3", "is": "a metal with a share of the trapped electrons", "neighbours": "O at 2.16, 2.28, 2.31 and 2.38 Å; nearest metal In at 2.89 Å", "from_the_defect_Å": 5.52, "in_the_perfect_film": "O at 2.04, 2.13, 2.13, 2.22 and 2.24 Å; nearest metal Ga at 2.92 Å", "moved_from_there_Å": 0.62, "s_electrons_gained_in_r²SCAN": 0.15, "in_the_perfect_film_in_r²SCAN": {"C_Q_MHz": -256, "η": 0.52}, "C_Q_MHz": {"r²SCAN": -301, "LAK": -314, "HSE06": -321}, "η": {"r²SCAN": 0.6, "LAK": 0.57, "HSE06": 0.59}}, {"nucleus": "¹¹⁵In of atom 24", "is": "a metal with a share of the trapped electrons", "neighbours": "O at 2.10, 2.27, 2.30, 2.39 and 2.47 Å; nearest metal In at 2.89 Å", "from_the_defect_Å": 2.82, "in_the_perfect_film": "O at 2.10, 2.10, 2.17, 2.22, 2.25 and 2.45 Å; nearest metal Zn at 2.96 Å", "moved_from_there_Å": 0.91, "s_electrons_gained_in_r²SCAN": 0.06, "in_the_perfect_film_in_r²SCAN": {"C_Q_MHz": -245, "η": 0.61}, "C_Q_MHz": {"r²SCAN": -260, "LAK": -270, "HSE06": -275}, "η": {"r²SCAN": 0.1, "LAK": 0.08, "HSE06": 0.11}}], "other_atoms_within_4_Å": {"columns": "the atom (and its neighbours), its distance from the defect in Å, C_Q in MHz in the perfect film in r²SCAN, the same here in r²SCAN, LAK and HSE06, and η here in r²SCAN", "rows": ["O 129 (InGaZn, was Ga2Zn) 1.47 4.64 -4.28 -4.08 -4.45 0.71", "Ga 48 (5 O) 2.35 -7.3 -4.6 -4.6 -4.7 0.45", "Zn 70 (6 O, was 4 O) 2.52 -16.6 -23.1 -23.4 -23.8 0.17", "Ga 36 (4 O) 2.60 17.6 -20.3 -20.4 -21.4 0.56", "In 19 (6 O) 2.84 268 254 255 268 0.63", "O 106 (In3, was In4) 2.91 2.51 5.30 4.84 5.62 0.12", "O 96 (Ga2Zn2) 2.93 2.59 2.61 2.58 2.64 0.15", "O 163 (In3Zn) 2.99 -2.48 -2.89 -2.70 -3.09 0.24", "O 139 (In2GaZn2, was In2GaZn) 3.01 4.63 3.45 3.30 3.56 0.64", "In 27 (6 O) 3.01 326 -323 -322 -337 0.92", "O 133 (In3Zn) 3.08 3.97 3.01 2.85 3.18 0.53", "O 172 (In2Zn2, was In3Zn2) 3.13 1.07 2.10 1.92 2.20 0.69", "In 29 (5 O) 3.16 125 -104 -102 -108 0.88", "O 113 (In2Ga2) 3.33 -2.40 -2.53 -2.38 -2.65 0.54", "O 115 (In2GaZn) 3.56 1.85 -1.62 -1.58 -1.71 0.77", "O 134 (In2GaZn) 3.65 3.01 3.10 2.89 3.26 0.20", "O 157 (In3Zn) 3.76 2.92 3.02 2.83 3.19 0.31", "O 137 (In3Ga) 3.80 2.01 2.21 2.08 2.34 0.20", "O 90 (Ga3) 3.87 4.52 4.64 4.40 4.77 0.46", "In 35 (5 O) 3.88 -214 162 160 174 0.38"]}, "run_times": ["r²SCAN ground state, with core levels and field gradients, in VASP, 2 runs (174 to 175 atoms): 671 to 759 s each on 16 vCPUs (AMD EPYC, Intel Xeon).", "LAK ground state, with core levels and field gradients, in VASP (175 atoms): 846 s on 16 vCPUs (Intel Xeon).", "HSE06 ground state, with core levels and field gradients, in VASP (175 atoms): 3,747 s on 16 vCPUs (AMD EPYC)."]}